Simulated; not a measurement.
{"formula": "Gd2ThMg", "space_group": "P4/mmm", "property": "plasma frequency and Fermi velocity", "method": {"name": "r²SCAN", "program": "The DFT code and BoltzTraP2 26.3.1", "known_error": "In our tests on 28 metals, its plasma frequencies missed the measured ones by 13% in the median and were mostly too high, most of all in the magnets Fe and FeSn, at 1.7 and 2.6 times the measured."}, "notes": ["BoltzTraP2 interpolated the bands from 2736 irreducible k-points. The sums over the Fermi surface are at 300 K, without spin–orbit coupling, averaged over magnetic domains. The plasma frequency is Drude's, unscreened. All electrons are taken to have one mean free path λ, which isn't calculated. Correlations that make electrons heavier are left out.", "These are the figures of the magnetic order that is given, and can change much with that order.", "The remaining notes are on the crystal's structure and ground state.", "r²SCAN can choose the wrong magnetic order in a metal."], "caution": "The crystal's structure or ground state is in some doubt; see the notes after the results.", "structure": {"cell": {"a": 3.61, "c": 9.227}, "sites": [["Gd", "2g", 0, 0, 0.2617], ["Th", "1c", 0.5, 0.5, 0], ["Mg", "1d", 0.5, 0.5, 0.5]], "relaxed_in": "r²SCAN", "starting_structure": "a calculated one from the Alexandria database"}, "values": {"plasma_frequency_eV": 3.04, "rms_fermi_velocity_1e5_m_per_s": 3.98, "resistivity_times_mean_free_path_1e-16_ohm_m2": 22.6, "lowest_plasma_frequency_eV": 2.41, "highest_plasma_frequency_eV": 3.31, "resistivity_times_mean_free_path_along_best_axis_1e-16_ohm_m2": 19.4, "resistivity_times_mean_free_path_along_worst_axis_1e-16_ohm_m2": 33.8}, "ground_state": {"method": "r²SCAN", "program": "dft", "energy_above_hull_meV_per_atom": 18, "magnetic_order": "antiferromagnetic"}, "notes_on_the_results": {"notes": ["The plasma frequency is 3.31 eV in the ab plane and 2.41 along c, with a root mean square of 3.04. On their own k-mesh, these sums have 0.67 states per eV and atom at the Fermi level.", "The resistivity times λ is 19.4 × 10⁻¹⁶ Ω m² in the ab plane and 33.8 along c, with a harmonic mean of 22.6.", "The remaining notes are on the crystal's structure and ground state.", "In its magnetic order, a distortion strains the crystal by up to 0.3%, which is averaged out in the structure that is given."]}, "run_times": {"this_property": ["r²SCAN single point with band energies, 14 runs (8 atoms, 1,024 k-points, spin-polarised): from 67 s (bands at 65 k-points) to 3.0 min (bands at 547 k-points) on 16 vCPUs (Intel Xeon), summing to 27 min.", "BoltzTraP2, band interpolation and Boltzmann transport, 5 runs (8 atoms, 16 bands): from 5 s (65 irreducible k-points) to 51 s (2,736 irreducible k-points) on 4 vCPUs (AMD EPYC), summing to 79 s.", "Together these used 7.2 vCPU-hours."]}}